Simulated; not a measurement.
{"fragment": "CH2CCHCCH2", "formula": "C5H5", "face": "Al₃Sc(111)", "about": "Part of a network of reactions for the thermal atomic layer deposition of Al3Sc on itself. The slab was cut from the crystal at rev-vdW-DF2's lattice (a = 4.094 Å), and is 7.3 Å thick, with its lowest 50% of atoms held and Al and Sc outermost. In rev-vdW-DF2 it had the lowest surface energy of 9 endings of 5 low-index faces that aren't polar, each in its smallest cell, at chemical potentials midway between those of the film's equilibria with its two neighbouring solids. In rev-vdW-DF2's tests of this slab with Cl, CO and an adatom, a finer k-mesh than the energies' moved an energy of adsorption by up to 0.03 eV (2.3%), a wider cell (where the site was the same) by 0.04 eV (2.8%), and more held layers by 0.11 eV (7.6%), where the percentages are of those energies' mean size.", "method": "Plane-wave PAW DFT. rev-vdW-DF2 made the structures and vibrations, from starts that learned potentials proposed, and r²SCAN+rVV10, optB88-vdW and RPBE are single points on those structures. optB88-vdW is close kin to rev-vdW-DF2, so their agreement shows little, and RPBE has no dispersion, so it binds large fragments too weakly. A star marks what is adsorbed. Each fragment is alone in its cell on a clean face, where a film that grows is crowded and rough. Energies are electronic, with no zero-point energy unless they say so. The slab is Al48Sc16, with its lowest 32 atoms held, in a cell of 1.16 nm² by 22.5 Å, with a dipole correction. Its k-mesh is 2×2 shifted for structures and 3×3 shifted for energies, which are extrapolated from a Gaussian smearing of 0.2 eV. Each energy had a search for lower electronic states. rev-vdW-DF2's also tested for a magnet, and the other methods have spin only where it found one. Free molecules and solids were relaxed in rev-vdW-DF2 too, in cells and meshes of their own, and each method has one cutoff for them and the slab. Atoms count as bonded within 1.22 times the sum of their covalent radii plus 0.1 Å, and hollows of different stacking aren't told apart. Wavenumbers are with the slab held still, so by the reduced mass the stretch of a bond to one of its atoms is too low, by up to about half where that atom is much the lighter.", "search": "The learned potential PET-MAD relaxed 112 starts, which were made by docking it at random sites. It then tried 96 changes to the lowest. Another learned potential relaxed 144 more starts. DFT relaxed 5 of the proposed structures.", "known_errors": ["Against 9 binding energies of H, O and small molecules on Ru, Rh and Ir, derived from measurements, the mean absolute error was 0.33 eV (29% of the mean size) in rev-vdW-DF2, 0.49 (43%) in r²SCAN+rVV10, 0.33 (29%) in optB88-vdW and 0.29 (25%) in RPBE. In rev-vdW-DF2, all of them were too strong. RPBE's error is mostly that of NH₃ and two alkanes, which it binds too weakly or not at all. In rev-vdW-DF2, 7 differences between them of over 0.2 eV (0.61 on average) were 25% off, and 100% had the right sign. So rev-vdW-DF2 missed our pass mark (0.2 eV and 25%, with differences under 50% off and 85% right in sign). Trends between faces are barely tested. No measured case had a halogen, a precursor or a large ligand, or was on Mo or a compound.", "A random 75 early fragments were searched again, about three times as hard and from another seed. In rev-vdW-DF2 that found a state over 0.1 eV lower (3% of a mean formation energy) in 6 of them, by at most 0.8 eV. The larger ones among them had had about 50 to 65 starts on PET-MAD, where later ones have 112."], "first_starts_that_became_something_else_on_PET-MAD": {"cyclo[C(CH2)C(CH2)CH]*": 1}, "formation_energy_eV": {"reaction": "5 CH4(g) → CH2CCHCCH2* + 7.5 H2(g)", "rev-vdW-DF2": 5.45, "r²SCAN+rVV10": 6.09, "optB88-vdW": 5.36, "RPBE": 7.11, "range": "1.75 eV, 29% of their mean size (0.73 eV without RPBE)", "signs": "agree"}, "in_rev-vdW-DF2": {"bonded": "C to 1 Al and 1 Sc (×2); C to 1 Sc; C to 2 Al and 1 Sc; C to 1 Al", "bonds_to_the_slab_Å": {"C1–Al(s)": [2.22], "C1–Sc(s)": [2.77], "C4–Al(s)": [2.06], "C4–Sc(s)": [2.29], "C5–Sc(s)": [2.42], "C7–Al(s)": [2.02, 2.41], "C7–Sc(s)": [2.64], "C8–Al(s)": [2.1]}, "own_bonds_Å": {"C1–C4": 1.44, "C4–C5": 1.42, "C5–C7": 1.41, "C7–C8": 1.47}, "bader_charge_e": -2.72, "bader_charges_e": {"C1": -0.51, "C4": -0.76, "C5": -0.12, "C7": -0.85, "C8": -0.53}, "work_function_eV": {"clean": 4.43, "with_it": 4.2}, "d_band_centre_of_the_bonded_atoms_when_clean_eV": 1.95, "largest_move_of_a_slab_atom_Å": 0.21, "poses_and_their_eV_above_it_on_the_structures_mesh": [["C to 1 Al and 1 Sc (×2); C to 1 Sc; C to 2 Al and 1 Sc; C to 1 Al", 0.0], ["C to 1 Sc (×2); C to 1 Al and 1 Sc (×2); C to 1 Al", 0.05], ["C to 1 Sc (×2); C to 1 Al and 1 Sc (×2); C to 1 Al", 0.13], ["C to 1 Al; C to 2 Al and 1 Sc; C to 1 Sc; C to 1 Al and 1 Sc (×2)", 0.15], ["C to 1 Sc; C to 1 Al and 1 Sc (×3); C to 1 Al; H to 1 Sc", 0.28]], "structure_Å": "C1 0.00 0.00 1.85; H2 0.79 0.30 2.55; H3 -0.90 0.63 1.97; C4 -0.23 -1.40 1.60; C5 0.73 -2.31 2.10; H6 1.36 -1.98 2.94; C7 1.03 -3.55 1.49; C8 2.17 -4.36 1.94; H9 2.81 -3.91 2.72; H10 1.97 -5.42 2.16; Sc(s) 1.30 -1.47 -0.11; Al(s) -0.05 1.11 -0.07; Al(s) -1.63 -1.66 0.11; Al(s) -0.13 -4.21 -0.03; Al(s) 2.88 -3.97 0.01"}, "run_times": ["a search for a fragment's poses with the learned potential PET-MAD (74 atoms): 480 s on 16 vCPUs (AMD EPYC).", "relaxations with a learned potential, and not DFT (74 atoms): 24 s on one shared H100.", "rev-vdW-DF2 relaxation of a slab, 6 runs (64 to 74 atoms): 17 to 298 s each on 16 vCPUs (AMD EPYC, Intel Xeon).", "rev-vdW-DF2 single point on a slab, with a search for lower electronic states, 4 runs (64 to 74 atoms): 12 to 321 s each on 16 vCPUs (AMD EPYC, Intel Xeon).", "r²SCAN+rVV10 single point on a slab, with a search for lower electronic states, 2 runs (64 to 74 atoms): 69 to 74 s each on 16 vCPUs (AMD EPYC).", "optB88-vdW single point on a slab, with a search for lower electronic states, 2 runs (64 to 74 atoms): 20 to 29 s each on 16 vCPUs (AMD EPYC).", "RPBE single point on a slab, with a search for lower electronic states, 2 runs (64 to 74 atoms): 25 to 33 s each on 16 vCPUs (AMD EPYC, Intel Xeon).", "rev-vdW-DF2 force constants of an adsorbate by finite differences in the DFT code, 2 runs (74 atoms): 229 to 236 s each on 16 vCPUs (AMD EPYC)."]}